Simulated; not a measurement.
{"formula": "C8H10N6O2", "space_group": "P2_1/c", "property": "refractive index and optical absorption", "method": {"name": "r²SCAN+rVV10 by independent particles, moved to HSE06's gap, without excitons, local fields, phonons or spin–orbit coupling", "program": "dft", "known_error": "In our tests on three crystals of molecules or rare-gas atoms the refractive index was 6 to 9% too high, partly because their relaxed cells are denser than the measured ones."}, "notes": ["Local fields, which are strong in a molecule or a molecular ion, would lower the index most along its bonds, and can halve the birefringence, though they hardly changed a carbonate's.", "The onsets rest on HSE06's gap, which is too narrow in such crystals, and leave out excitons, which lower a real edge and so take back much of that error, or reverse it. In our two tests, that gap lay 0.3 and 0.4 eV above the measured edge of absorption.", "Coordinates of k are in the reciprocal axes of the conventional cell.", "The remaining notes are on the crystal's structure and ground state.", "In a crystal of molecules, the gap in r²SCAN+rVV10 was typically 35 to 45% narrower than by G₀W₀ in our tests."], "values": {"refractive_index_at_long_wavelengths": 1.79, "electronic_permittivity": 3.21, "refractive_index_at_589_nm": 1.84, "refractive_index_at_589_nm_by_polarisation": {"at 32° from a": 1.53, "along b": 1.71, "at 28° from c": 2.22}, "birefringence_at_long_wavelengths": 0.599, "birefringence_at_589_nm": 0.685, "abbe_number": 21, "onset_of_direct_absorption_at_1_per_μm_eV": 3.69, "onset_above_band_gap_eV": 0.02, "onset_of_direct_absorption_at_10_per_μm_eV": 4.84, "direct_absorption_at_589_nm_per_μm": 0, "efficiency_of_an_ideal_solar_cell_0.5_μm_thick_by_direct_absorption_percent": 0.5}, "structure": {"cell": {"a": 3.936, "b": 8.959, "c": 13.274, "beta": 94.61}, "sites": [["C", "4e", 0.0405, 0.156, 0.0233], ["C", "4e", 0.0677, 0.6025, 0.5833], ["C", "4e", 0.1913, 0.5991, 0.3166], ["C", "4e", 0.2237, 0.0079, 0.7355], ["H", "4e", 0.0356, 0.1786, 0.8631], ["H", "4e", 0.0829, 0.7618, 0.4625], ["H", "4e", 0.1026, 0.116, 0.7247], ["H", "4e", 0.3167, 0.1731, 0.0322], ["H", "4e", 0.3458, 0.6053, 0.5967], ["O", "4e", 0.2904, 0.7299, 0.3092], ["N", "4e", 0.0541, 0.5486, 0.4015], ["N", "4e", 0.3887, 0.5395, 0.1609], ["N", "4e", 0.4649, 0.0833, 0.4026]], "relaxed_in": "r²SCAN+rVV10", "starting_structure": "a measured one from the Crystallography Open Database"}, "ground_state": {"method": "r²SCAN+rVV10", "program": "dft", "energy_above_hull_meV_per_atom": 321, "magnetic_order": "none"}, "notes_on_the_results": {"notes": ["Every transition is moved up by 1.09 eV, which makes the least direct gap 3.69 eV, as in HSE06. The band gap in HSE06 is 3.67 eV, and without phonons nothing is absorbed between the two.", "The transition across r²SCAN+rVV10's least direct gap, at a point near k = (0.5, 0, −0.26), is weak: its Kane energy 2|p|²/m is 0.09 eV, as a mean over polarisations. That is summed over the 2 transitions within about 0.03 eV of the lowest. The first transition at that point whose mean Kane energy is 1 eV or more lies 1.18 eV higher.", "Some polarisation reaches 1 per μm at 3.69 eV, and at 4.32 eV all of them do, a spread of 0.63 eV. The first polarisation lies at 15° from c and the last at 32° from a, 77° apart. In between, the strongest absorption falls back to 1.7 per μm, at 3.92 eV.", "Up to 11 eV, the mean ε₂, smoothed by 0.1 eV, has 6 peaks, of which the lowest in energy and the most prominent are 0.61 at 4.3 eV, 7.0 at 5.4 eV, 1.3 at 6.1 eV and 2.9 at 8.2 eV."]}, "run_times": {"this_property": ["HSE06 single point with band energies (52 atoms, 24 k-points, bands at 8 k-points): 30 s on 16 vCPUs (AMD EPYC).", "r²SCAN+rVV10 single point with independent-particle optics (52 atoms, 42 k-points, 203 bands, k·p interpolation between the k-points): 30 s on 16 vCPUs (AMD EPYC).", "r²SCAN+rVV10 single point with independent-particle optics (52 atoms, 42 k-points, 1 k-point for the optics, 71 empty bands): 16 s on 16 vCPUs (AMD EPYC).", "Together these used 20 vCPU-minutes."]}}